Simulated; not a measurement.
{"formula": "LaNi4Sn12", "space_group": "Im-3", "property": "Bader charges", "method": {"name": "r²SCAN, with Bader's analysis of the density", "program": "our DFT code", "known_error": "In our tests on over 100 crystals, our DFT code's and VASP's mean charges of an element differed by 0.01 e in the median, and by about 0.3 e at most, in perchlorates, where our DFT code's match a calculation with all the electrons."}, "notes": ["A Bader charge is not an oxidation state: in a salt it's usually smaller, and in an alloy it also counts how the atoms share the space.", "Our own script averages the atoms' charges, and gives any maximum of the density on a bond between two like atoms of a non-metal or metalloid to those atoms.", "Electrons between the atoms, as in an electride, count as an atom's unless the density has a maximum there.", "The values leave out spin–orbit coupling.", "The remaining notes are on the crystal's structure and ground state.", "r²SCAN puts grey tin, the reference for Sn, about 0.1 eV per atom too far below white tin, the metal (against the real difference in Mehl et al., arXiv:2010.07168). So a metal's formation energy can be about 0.1 eV too high for each Sn atom, as our fit to measured intermetallics also finds, with a wide scatter. That changes its energy above the hull only where elemental Sn is a competing phase."], "structure": {"cell": {"a": 9.184}, "sites": [["La", "2a", 0, 0, 0], ["Ni", "8c", 0.25, 0.25, 0.25], ["Sn", "24g", 0, 0.1682, 0.3388]], "relaxed_in": "r²SCAN", "starting_structure": "a calculated one from the Alexandria database"}, "values": {"mean_charges_e": {"La": 1.42, "Ni": -0.58, "Sn": 0.08}, "mean_basin_volumes_Å3": {"La": 24.1, "Ni": 15.5, "Sn": 25.1}}, "ground_state": {"method": "r²SCAN", "program": "our DFT code", "energy_above_hull_meV_per_atom": 38, "magnetic_order": "none"}, "run_times": {"this_property": ["Our DFT code, r²SCAN single point with Bader charges (17 atoms, 256 k-points): 55 s on 4 vCPUs (Intel Xeon)."]}}